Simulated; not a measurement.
{"formula": "TiRhPtAu", "space_group": "I-4m2", "property": "Bader charges", "method": {"name": "r²SCAN, with Bader's analysis of the density", "program": "our DFT code", "known_error": "In our tests on over 100 crystals, our DFT code's and VASP's mean charges of an element differed by 0.01 e in the median, and by about 0.3 e at most, in perchlorates, where our DFT code's match a calculation with all the electrons."}, "notes": ["A Bader charge is not an oxidation state: in a salt it's usually smaller, and in an alloy it also counts how the atoms share the space.", "Our own script averages the atoms' charges, and gives any maximum of the density on a bond between two like atoms of a non-metal or metalloid to those atoms.", "Electrons between the atoms, as in an electride, count as an atom's unless the density has a maximum there.", "The values leave out spin–orbit coupling."], "structure": {"cell": {"a": 3.994, "c": 7.653}, "sites": [["Ti", "2a", 0, 0, 0], ["Rh", "2c", 0, 0.5, 0.25], ["Pt", "2d", 0, 0.5, 0.75], ["Au", "2b", 0, 0, 0.5]], "relaxed_in": "r²SCAN", "starting_structure": "a calculated one from the Alexandria database"}, "values": {"mean_charges_e": {"Ti": 1.62, "Rh": -0.35, "Pt": -0.76, "Au": -0.51}, "mean_basin_volumes_Å3": {"Ti": 9.2, "Rh": 16.0, "Pt": 18.4, "Au": 17.4}}, "ground_state": {"method": "r²SCAN", "program": "our DFT code", "energy_above_hull_meV_per_atom": 58, "magnetic_order": "none"}, "run_times": {"this_property": ["Our DFT code, r²SCAN single point with Bader charges (4 atoms, 3,456 k-points): 26 s on 4 vCPUs (AMD EPYC)."]}}